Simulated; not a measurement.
{"formula": "Sc5Mg2", "space_group": "I4/mmm", "property": "optical response and colour of a metal", "method": {"name": "r²SCAN", "program": "dft", "known_error": "In our tests on 21 metals, its reflectance near 633 nm missed the measured one by 4 percentage points in the median, but by 19 to 28 in copper, TiN and AuAl₂, and in an earlier test by 38 in VN."}, "notes": ["The spectrum is that of independent particles, without local fields or spin–orbit coupling. The free electrons' damping isn't calculated, but taken as 0.1 eV. The transitions between bands are smeared by 0.1 eV, and their lifetimes, which would smooth peaks and dips, are left out.", "A reflectance is a flat surface's at normal incidence, and the colour is that of its mirror reflection in daylight. They and ε are means over polarisations. The film is free-standing and has that mean ε, and the sunlight is AM1.5G. The sphere is far smaller than the wavelength, and a value for a range is a mean over photon energy. The dip is the lowest clear local minimum from 390 to 750 nm, and its place is only rough.", "These are the figures of the magnetic order that is given, and can change much with that order. The plasma energy and colour can be far off if the moments are false. Its magnetic order, with its orbitals, has less symmetry than the structure, and so adds to any difference between polarisations. Domains, or warmth, would average that part out.", "The lowest plasmon is taken as the first energy at which ε₁ rises through zero with an ε₂ under 2, or under 5 if that zero is sharp. The strongest peak of energy loss can lie far higher. Over 8 eV ε₁ often grazes zero, so the plasmon can be many eV wide, and another zero could have counted. Its energy hasn't been tested against measurement.", "The remaining notes are on the crystal's structure and ground state.", "r²SCAN can give a metal moments that are too large, or that the real one lacks, and can choose the wrong order."], "caution": "The crystal's structure or ground state is in some doubt; see the notes after the results.", "values": {"unscreened_plasma_energy_of_free_electrons_eV": 2.25, "least_unscreened_plasma_energy_over_polarisations_eV": 0.8, "polarisation_of_plasmon_and_onset": "across c", "lowest_plasmon_eV": 12.55, "interband_onset_eV": null, "reflectance_percent": {"450 nm": 46, "550 nm": 57, "633 nm": 57, "650 nm": 57}, "permittivity_at_633_nm": {"ε1": -4.6, "ε2": 17}, "dip_in_reflectance": {"wavelength_nm": 450, "reflectance_percent": 46}, "interband_ε2": {"0.5 eV": 89, "0.75 eV": 57, "1 eV": 31, "1.25 eV": 27, "1.5 eV": 23, "2 eV": 16, "3 eV": 12, "5 eV": 3.3}, "plasmonic_quality_−ε1/ε2_at_633_nm": 0.28, "colour_CIELAB": {"L*": 80, "a*": -3, "b*": 8, "C*": 8}, "sunlight_absorbed_by_an_opaque_piece_percent": 40, "daylight_through_a_10_nm_film_percent": 29, "width_of_hyperbolic_range_eV": 0.0, "absorption_of_a_small_sphere_in_water_um2_per_um3": {"400 to 700 nm": 21, "700 to 1350 nm": 5.9}, "mean_interband_ε2_from_800_to_2500_nm": 42}, "structure": {"cell": {"a": 3.305, "c": 31.287}, "sites": [["Sc", "2a", 0, 0, 0], ["Sc", "4e", 0, 0, 0.1454], ["Sc", "4e", 0, 0, 0.4263], ["Mg", "4e", 0, 0, 0.2827]], "relaxed_in": "r²SCAN", "starting_structure": "a calculated one from the Alexandria database"}, "ground_state": {"method": "r²SCAN", "program": "dft", "energy_above_hull_meV_per_atom": 29, "magnetic_order": "ferrimagnetic"}, "notes_on_the_results": {"notes": ["The free electrons' plasma energy is 2.25 eV (2.7 across c and 0.8 along c). The plasmon is given for light polarised across c, where the crystal conducts best. With the transitions between bands, the lowest plasmon lies at 12.55 eV, where that polarisation's ε₁ rises through zero and ε₂, with the free electrons' part, is 0.23.", "Up to 8 eV, the mean ε₂ of the transitions between bands has a local peak of 4.0 at 5.8 eV. For light polarised across c, the ε₂ of the transitions between bands is already over 1 at 0.3 eV, the lowest energy that is looked at, so no onset is given. A clear window, in which it stays under 1 just above the plasmon, is looked for only where the plasmon lies under 5 eV.", "The absorption of a small sphere of it in water has no strong, clear peak between 0.5 and 5 eV, but rises to 144 μm² per μm³ by 5 eV. The sphere's plasmon needs ε₁ near −3.5 and a small ε₂.", "From 0.3 eV, the lowest energy that is looked at, to 0.66 eV, ε₁ is negative for one polarisation and positive for another, and that is the widest of several such stretches. But to count as hyperbolic it has to be larger in size than ε₂ in both, and no such range is 0.05 eV wide. Within that stretch it comes nearest at 0.58 eV, where ε is −14 + 79i across c and 16 + 93i along c.", "The remaining notes are on the crystal's structure and ground state.", "The crystal's relaxation moved far from the starting structure.", "In its magnetic order, a distortion shifts atoms by up to 0.07 Å, which is averaged out in the structure that is given."]}, "run_times": {"this_property": ["r²SCAN single point with independent-particle optics (7 atoms, 512 k-points, 256-point k-mesh for the optics, 113 bands, k·p interpolation between the k-points, spin-polarised): 2.6 min on 4 vCPUs (AMD EPYC)."]}}